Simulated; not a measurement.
{"formula": "Ca3GeO", "space_group": "Pnma", "property": "vacancy", "of": {"defect": "O vacancy", "charge": 0}, "method": {"name": "r²SCAN supercell, relaxed in a fixed cell", "program": "dft", "known_error": "In 25 pure metals the vacancy's energy was 0.3 eV from the measured one on average and up to 1.1 eV off, and O's in twelve oxides 0.8 eV and up to 1.9; no alloy or metallic compound was checked, and of magnetic compounds only two oxides, whose O vacancies were 0.3 and 0.9 eV too high."}, "notes": ["It is in a supercell of 80 atoms that repeats every 13.3 Å.", "In the compound the chemical potential of O is at most its element's, and wherever it is lower, the vacancy costs less by as much.", "Only the neutral defect was calculated, though in a crystal with a gap a charged one may cost less."], "caution": "The crystal's structure or ground state is in some doubt; see the notes after the results.", "structure": {"cell": {"a": 6.649, "b": 9.413, "c": 6.669}, "sites": [["Ca", "4c", 0.002, 0.25, 0.0384], ["Ca", "8d", 0.2353, 0.0195, 0.7353], ["Ge", "4c", 0.4934, 0.25, -0.0011], ["O", "4a", 0, 0, 0]], "relaxed_in": "r²SCAN", "starting_structure": "a measured one from the Crystallography Open Database"}, "values": {"formation_energy_with_its_atom_put_in_its_element_eV": 7.29, "the_same_with_no_atom_moved_eV": 7.4, "element_as": "O₂ molecules", "change_of_net_moment_muB": 0.0}, "ground_state": {"method": "r²SCAN", "program": "dft", "energy_above_hull_meV_per_atom": 0, "magnetic_order": "none"}, "notes_on_the_results": {"notes": ["Relaxing moves the nearest atoms: 6 Ca by 0.06 Å outwards on average.", "The crystal's gap in r²SCAN is 0.43 eV, and the vacancy leaves no level deep in it, and no free electrons or holes. Its filled levels lie in the valence band or near it, so any electrons that it frees lie that low, which doesn't rule out a deep donor.", "A learned potential (PET-OMat) gave DFT its first guess, and found no other low minimum by pushing the atoms around this vacancy.", "The remaining notes are on the crystal's structure and ground state.", "In r²SCAN, a gap as narrow as this crystal's is often half the real one, or less."]}, "run_times": {"this_property": ["The learned potential PET-OMat, relaxations of a supercell with a vacancy (79 atoms, 1 defect position): 31 s on 16 vCPUs (AMD EPYC).", "r²SCAN relaxation in a fixed cell, 2 runs (8 k-points, 4 steps): 33 s (80 atoms) and 46 s (79 atoms) on 16 vCPUs (AMD EPYC).", "r²SCAN single point, 4 runs (79 atoms): from 32 s (8 k-points) to 86 s (8 k-points, spin-polarised) on 16 vCPUs (AMD EPYC), summing to 4.4 min.", "r²SCAN single point, 2 runs (20 atoms): 19 s (32 k-points) and 31 s (108 k-points) on 4 vCPUs (AMD EPYC).", "Together these used 1.7 vCPU-hours.", "Its runs, timed or not, include those on the perfect crystal, but not any shared ones behind its element's energy."]}}